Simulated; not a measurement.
{"material": "amorphous Bi₅₃Hf₂₄Pb₁₄Ti₉ oxide", "family": "optical oxide films and glasses", "design": {"base": "Bi", "second": "Pb", "second_percent": 14, "third": "Hf", "third_percent": 24, "fourth": "Ti", "fourth_percent": 9}, "nominal_atomic_percent": {"Bi": 20.42, "Hf": 9.25, "O": 61.46, "Pb": 5.39, "Ti": 3.47}, "method": "One cell of this glass, which learned potentials quenched from the melt and DFT then relaxed. One cell's values scatter about the glass's. Springs kept the hot anions from pairing. So fast a quench leaves more disorder than a real glass has, and the composition may really crystallise or unmix. VASP then calculated the cells in r²SCAN+rVV10 at one k-point, without spin. A cell counts as relaxed if no force is over 0.15 eV/Å. A learned potential proposes how the ions follow a strain or a field, and directions in which it slides are pinned. That can leave one cell's modulus a fifth too high. The moduli are Voigt's averages, an upper bound. Neighbours are counted within 1.32 times the cation's usual distance to its three nearest anions, and their means are over the cations. The mean bond length averages each kind of bond's median. The formation energy is from the elements' crystals and molecules, whose runs had their own cutoff and k-meshes, with no correction. The electrons' responses are plain r²SCAN's. The spectrum is of independent electrons on a finer mesh, with the empty bands raised by HSE06's shift. Tauc's line is fitted where α is 30,000 to 200,000 per cm, and no gap is given where it ends well below the cells' lowest transitions. The index is at 633 nm, from ε∞ in a finite field, with that spectrum's dispersion.", "check_against_measurements": {"summary": "Against measurements on dense films and bulk glasses of oxides and oxynitrides, this method's mean error, and its root-mean-square error in a change, were: density 1% low and 5% (45 cases); Young's modulus 18% low and 21% (29 cases); index 1% high and 3% (34 cases); dielectric constant κ 3% low and 37% (76 cases); Tauc gap 13% low and 23% (31 cases, and 1 with no value). Over amorphous materials of all sorts, they were 1% high and 2% for 50 bond lengths, and 1% high and 13% for 53 coordination numbers. No formation energy or thermal conductivity was compared.", "properties": {"density": {"bar": "met", "least_change_taken_as_resolved": "12%"}, "Young's modulus": {"bar": "missed, with an error in a change of 21% (23% among films), against a bar of 11% and 64% for predicting no change", "least_change_taken_as_resolved": "26%"}, "refractive index": {"bar": "missed, with an error in a change of 4.1% among films, against a bar of 3.5% and 19% for predicting no change", "least_change_taken_as_resolved": "7%"}, "dielectric constant κ": {"bar": "missed, with an error in a change of 37% (45% among films), against a bar of 15% and 90% for predicting no change", "least_change_taken_as_resolved": "57%"}, "Tauc gap": {"bar": "missed, with an error in a change of 23%, against a bar of 9% and 39% for predicting no change", "least_change_taken_as_resolved": "26%"}, "mean bond length": {"bar": "missed, with an error in a change of 2.7% among films, against a bar of 2% and 22% for predicting no change", "least_change_taken_as_resolved": "4%"}, "mean coordination number": {"bar": "missed, with an error in a change of 13% (15% among films), against a bar of 10% and 69% for predicting no change", "least_change_taken_as_resolved": "17%"}}}, "atoms_in_the_cell": {"Bi": 20, "Hf": 9, "O": 61, "Pb": 5, "Ti": 4}, "density_g_per_cm3": 8.398, "youngs_modulus_gpa": 67.311, "mean_coordination": 5.289, "mean_bond_length_angstrom": 2.206, "formation_energy_ev_per_atom": -2.207, "bulk_modulus_gpa": 45.984, "shear_modulus_gpa": 26.795, "failures": [], "structure_from_the_learned_potential": {"cubic_cell_side_angstrom": 11.691, "positions_angstrom": {"Bi": [[4.195, 5.136, 11.045], [2.14, 5.171, 5.346], [6.714, 8.289, 0.611], [2.431, 7.442, 9.434], [7.662, 0.534, 6.606], [5.401, 6.419, 6.347], [10.636, 11.212, 4.986], [3.614, 7.402, 3.007], [0.924, 0.633, 10.911], [7.9, 6.104, 9.781], [7.136, 0.293, 11.284], [0.404, 8.867, 0.844], [8.991, 9.237, 2.738], [9.597, 3.307, 11.088], [11.419, 9.495, 7.848], [5.016, 2.597, 5.48], [7.83, 5.706, 3.499], [5.346, 9.286, 8.579], [8.402, 8.5, 6.389], [5.623, 10.351, 4.5]], "Hf": [[4.244, 1.379, 0.227], [11.506, 7.411, 4.433], [10.904, 6.017, 8.041], [6.09, 3.257, 8.963], [1.697, 1.739, 5.528], [3.664, 9.7, 0.041], [10.586, 4.392, 4.909], [3.69, 3.75, 2.604], [1.898, 3.403, 9.199]], "O": [[2.965, 5.562, 1.635], [4.643, 8.365, 10.493], [0.507, 0.226, 6.214], [11.136, 4.516, 0.879], [9.428, 1.181, 5.533], [7.462, 7.752, 2.582], [5.567, 3.37, 3.307], [2.034, 9.205, 10.483], [3.909, 5.445, 4.075], [2.639, 11.515, 0.633], [0.548, 6.786, 0.513], [1.887, 4.544, 10.996], [11.56, 1.422, 0.878], [11.512, 8.657, 2.846], [4.706, 8.352, 4.834], [0.376, 3.213, 5.694], [3.479, 8.475, 7.838], [5.66, 10.406, 6.588], [7.844, 2.445, 7.584], [8.678, 5.971, 7.696], [0.625, 5.398, 3.921], [7.692, 10.083, 4.491], [2.796, 3.208, 4.487], [3.624, 1.679, 2.196], [9.903, 5.978, 3.641], [4.819, 11.211, 10.99], [9.654, 8.324, 4.713], [8.663, 5.16, 0.237], [3.584, 0.873, 5.535], [10.511, 3.072, 3.323], [6.028, 0.842, 1.279], [2.392, 8.877, 1.539], [1.611, 3.472, 2.002], [8.408, 1.897, 0.355], [5.803, 1.959, 10.453], [4.998, 9.065, 1.479], [6.259, 7.512, 7.978], [6.482, 1.12, 4.913], [0.888, 4.874, 8.372], [11.183, 6.163, 6.042], [7.161, 6.714, 5.254], [4.391, 3.472, 0.616], [7.706, 10.078, 0.894], [0.921, 1.162, 3.597], [0.699, 7.562, 8.301], [0.279, 9.013, 5.855], [9.683, 10.444, 6.744], [3.955, 3.915, 9.241], [6.086, 4.997, 10.136], [8.498, 4.22, 5.195], [8.178, 4.002, 9.36], [6.323, 4.555, 7.196], [5.309, 1.831, 7.649], [9.702, 7.78, 0.801], [10.334, 6.066, 10.081], [10.173, 4.088, 7.157], [2.702, 1.736, 10.492], [0.221, 2.333, 9.758], [9.97, 8.029, 7.905], [2.009, 7.521, 4.564], [2.196, 2.222, 7.517]], "Pb": [[2.696, 11.544, 2.894], [10.75, 1.973, 7.575], [7.336, 2.059, 2.722], [2.627, 9.333, 5.812], [3.666, 0.507, 7.97]], "Ti": [[8.257, 4.248, 7.04], [1.275, 5.031, 0.903], [0.174, 2.4, 2.384], [10.274, 6.176, 0.249]]}}, "structure_relaxed_by_dft": {"cubic_cell_side_angstrom": 11.646, "positions_angstrom": {"Bi": [[4.223, 5.134, 11.031], [2.061, 5.13, 5.334], [6.604, 8.132, 0.613], [2.424, 7.35, 9.41], [7.566, 0.387, 6.577], [5.336, 6.373, 6.332], [10.55, 11.13, 5.008], [3.606, 7.396, 3.048], [0.966, 0.629, 10.844], [7.901, 6.126, 9.654], [7.094, 0.232, 11.166], [0.448, 8.863, 0.754], [9.088, 9.136, 2.518], [9.539, 3.274, 11.055], [11.366, 9.472, 7.87], [4.984, 2.594, 5.485], [7.744, 5.693, 3.449], [5.38, 9.224, 8.597], [8.358, 8.436, 6.328], [5.579, 10.348, 4.519]], "Hf": [[4.26, 1.393, 0.238], [11.468, 7.433, 4.394], [10.891, 5.985, 7.983], [6.075, 3.242, 8.918], [1.653, 1.773, 5.544], [3.675, 9.68, 0.051], [10.531, 4.393, 4.805], [3.728, 3.756, 2.632], [1.92, 3.407, 9.152]], "O": [[2.981, 5.562, 1.659], [4.646, 8.29, 10.5], [0.36, 0.383, 6.304], [11.107, 4.502, 0.866], [9.317, 1.162, 5.561], [7.412, 7.788, 2.631], [5.614, 3.374, 3.311], [2.029, 9.157, 10.447], [3.96, 5.445, 4.08], [2.664, 11.484, 0.629], [0.548, 6.772, 0.489], [1.924, 4.566, 10.973], [11.546, 1.399, 0.866], [11.406, 8.672, 2.777], [4.651, 8.324, 4.9], [0.517, 3.403, 5.516], [3.535, 8.36, 7.856], [5.332, 10.438, 6.633], [7.77, 2.404, 7.542], [8.697, 5.881, 7.622], [0.618, 5.482, 3.801], [7.638, 10.2, 4.878], [2.861, 3.199, 4.483], [3.653, 1.68, 2.22], [9.84, 5.99, 3.594], [4.805, 11.163, 10.865], [9.604, 8.379, 4.613], [8.637, 5.136, 0.26], [3.496, 0.846, 5.483], [10.458, 3.045, 3.268], [5.999, 0.738, 1.261], [2.384, 8.862, 1.538], [1.628, 3.455, 2.008], [8.367, 1.827, 0.377], [5.798, 1.972, 10.431], [4.987, 9.11, 1.507], [6.322, 7.453, 7.949], [6.363, 1.027, 4.886], [0.936, 4.902, 8.324], [11.138, 6.153, 5.983], [7.092, 6.692, 5.216], [4.438, 3.462, 0.649], [7.695, 9.893, 0.599], [0.917, 1.132, 3.611], [0.742, 7.532, 8.192], [0.212, 9.076, 5.826], [9.606, 10.403, 6.817], [3.961, 3.934, 9.204], [6.092, 5.03, 10.027], [8.456, 4.201, 5.121], [8.179, 3.968, 9.313], [6.308, 4.511, 7.141], [5.254, 1.809, 7.635], [9.637, 7.742, 0.849], [10.322, 6.01, 10.041], [10.177, 3.948, 7.054], [2.722, 1.779, 10.463], [0.242, 2.336, 9.69], [9.932, 7.971, 7.95], [1.971, 7.586, 4.526], [2.225, 2.296, 7.459]], "Pb": [[2.726, 11.499, 2.939], [10.429, 1.807, 7.713], [7.328, 1.972, 2.714], [2.656, 9.326, 5.873], [3.633, 0.45, 7.927]], "Ti": [[8.246, 4.15, 6.971], [1.293, 5.025, 0.936], [0.203, 2.364, 2.379], [10.244, 6.119, 0.25]]}}, "run_times": ["melt and quench on the learned potential PET-MAD-S 1.6 (with VASP's single points, to correct its pressure), 6 runs (96 to 99 atoms): 6,926 to 16,903 s each on 4 vCPUs (AMD EPYC).", "r²SCAN+rVV10 relaxation in VASP, 6 runs (96 to 99 atoms): 633 to 4,868 s each on 16 vCPUs (AMD EPYC, Intel Xeon).", "r²SCAN response to a field in VASP, with no result, 2 runs: 12,154 to 19,365 s each on 16 vCPUs (AMD EPYC).", "r²SCAN+rVV10 elastic constants in VASP, 6 runs (96 to 99 atoms): 931 to 2,080 s each on 16 vCPUs (AMD EPYC, Intel Xeon).", "HSE06 levels in VASP, 4 runs (96 to 99 atoms): 199 to 614 s each on 16 vCPUs (AMD EPYC, Intel Xeon).", "r²SCAN optical spectrum in VASP, 4 runs (96 to 99 atoms): 620 to 1,226 s each on 16 vCPUs (AMD EPYC, Intel Xeon).", "r²SCAN response to a field in VASP, 2 runs (96 to 98 atoms): 974 to 4,680 s each on 16 vCPUs (AMD EPYC, Intel Xeon).", "r²SCAN response to a field in VASP (again, by damped steps, as the Born charges had missed their sum rule) (98 atoms): 1,230 s on 16 vCPUs (Intel Xeon).", "r²SCAN+rVV10 force constants in VASP (98 atoms): 874 s on 16 vCPUs (Intel Xeon).", "r²SCAN response to a field in VASP (again, by damped steps, as the Born charges had missed their sum rule), with no result: 4,794 s on 16 vCPUs (AMD EPYC)."]}